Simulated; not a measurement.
{"formula": "WMoCr2", "space_group": "P4/mmm", "property": "orbital make-up of the electronic states", "method": {"name": "r²SCAN, with Löwdin's projections of the states", "program": "our DFT code", "known_error": "In our tests on 61 crystals, our DFT code and VASP agreed within 0.05 eV on a centre and 1 point on a share nine times in ten, but another choice of orbitals often changes a share by 10 to 60% of itself, and typically moves a centre by 0.1 eV, or by 0.3 for an early metal's d and 0.7 for a metal's p."}, "notes": ["Our DFT code projects the states on free atoms' orbitals, made orthogonal by Löwdin's method, and our own script averages over energy, so counts and shares are approximate.", "A shell's centre is the mean energy of the middle 80% of its filled states, over all its element's atoms, and its marks are the means around their 10% and 90% points. Its count includes its share of the bonds, so a formally empty shell has one too.", "Energies are from the Fermi level, and states are counted down to −17 eV. A shell may have gaps between its marks, so its centre is a mean and needn't be a level. Weight in a distant band can pull a mark far out, and the centre too.", "Densities of states are of both spins, and are converged to about 5%, except beside narrow peaks and in dips. Those at the Fermi level are averaged over about 0.1 eV, so beside a steep edge they take in its tail.", "The rest of the states lies in shells that aren't named, such as most elements' outer s, or in no orbital, as between the atoms. Most metals' empty p shells aren't projected on, so their neighbours' counts and shares take in part of that weight.", "These states are calculated without spin–orbit coupling, which would split W 5d.", "The remaining notes are on the crystal's structure and ground state.", "r²SCAN puts the magnetic metals Cr, Fe and Co too low in energy beside many of their compounds, so one that has been made can seem unstable, most of all where that element is among its competing phases."], "caution": "The crystal's structure or ground state is in some doubt; see the notes after the results.", "structure": {"cell": {"a": 3.009, "c": 6.02}, "sites": [["W", "1a", 0, 0, 0], ["Mo", "1b", 0, 0, 0.5], ["Cr", "2h", 0.5, 0.5, 0.2507]], "relaxed_in": "r²SCAN", "starting_structure": "a calculated one from the Alexandria database"}, "values": {"filled_shells": {"W 5d": {"electrons_per_atom": 4.9, "centre_eV": -3.12, "lower_mark_eV": -4.9, "upper_mark_eV": -1.3}, "Mo 4d": {"electrons_per_atom": 5.2, "centre_eV": -2.99, "lower_mark_eV": -4.8, "upper_mark_eV": -1.3}, "Cr 3d": {"electrons_per_atom": 5.2, "centre_eV": -2.32, "lower_mark_eV": -4.4, "upper_mark_eV": -0.8}}, "states_at_the_fermi_level_per_eV_per_atom": 0.46, "mean_states_per_eV_per_atom_in_ranges_from_the_fermi_level": {"−1.5 to 0 eV": 0.81, "−0.3 to 0 eV": 0.42, "0 to 0.3 eV": 0.49, "0 to 1.5 eV": 1.18}, "shares_at_the_fermi_level_percent": {"Cr 3d": 58, "Mo 4d": 16, "W 5d": 13, "the rest": 12}, "states_at_the_fermi_level_per_eV_per_atom_of_its_element": {"W 5d": 0.25, "Mo 4d": 0.3, "Cr 3d": 0.53}}, "ground_state": {"method": "r²SCAN", "program": "our DFT code", "energy_above_hull_meV_per_atom": 167, "magnetic_order": "ferrimagnetic", "kind_of_order_is_decided_in_this_method": false}, "notes_on_the_results": {"notes": ["Within 1.5 eV of the Fermi level the density of states, per eV and atom and averaged over about 0.1 eV, is highest (2.30) at +1.35 eV. Within 1.5 eV of the Fermi level it is lowest (0.35) at −0.30 eV.", "The remaining notes are on the crystal's structure and ground state.", "DFT often gives a metal weak moments that the real one lacks, so this one's may not be real."]}, "run_times": {"this_property": ["Our DFT code, r²SCAN single point with density of states (4 atoms, 864 k-points, 5,324-point k-mesh for the density of states, spin-polarised): 1.7 min on 4 vCPUs (Intel Xeon)."]}}